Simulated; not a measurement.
{"material": "amorphous SiO₂/largely crystalline HfO₂ with an oxide layer of 50% P and 50% W", "family": "dipole layers between amorphous silica and largely crystalline hafnia", "design": {"dopant": "W", "codopant": "P", "share": 50}, "added_cations_1e14_per_cm2": {"P": 3.63, "W": 3.63}, "method": "Learned potentials made this structure. NEP89 quenched the two films, and PET-MAD relaxed them, and then, with every mass set to 25 u, melted the middle of the stack at 5000 K, held it at 3200 K for 4.5 ps, cooled it to 1400 K in 9 ps and then to 100 K, and relaxed it. r²SCAN at 500 eV (PAW, Γ point, dipole correction) then relaxed it for up to 12 steps, towards 0.12 eV/Å. Atoms tagged 0 stayed where the potentials put them, and those tagged 2 moved as one body. The undoped stacks' and crystalline oxides' values were calculated beforehand in the DFT code, with the same PAW files. A threshold shift is the vacuum step of a blank, which is the same stack with a layer of HfO₂, less this stack's. In trials with P alone, no chain of bonds joined the silica to the hafnia in 3 of 16 cells. The shift of such a cell is that of two separate faces with the oxide between them, and not of a bonded gate stack.", "check_against_measurements": "This method missed its check: for six elements, differences between mean shifts were 0.32 V off, where 0.25 was allowed and predicting no change gives 0.44. That supports a large change's direction, and not its size. The other quantities are unchecked. No measured shift was compared for P. No measured shift was compared for W.", "limits": "There is no silicon channel, gate metal or fixed charge, and the layer was put at the interface by hand. The potentials have no explicit long-range electrostatics. PET-MAD's energies favour large dipoles more than r²SCAN's do, so it probably exaggerates differences between layers. The slab's free faces can set its gap. The melt's height is fixed by an assumed volume for each oxide, which the added thickness mostly repeats.", "note": "This is one small glass. Its step scatters from glass to glass by 0.6 to 1.2 V, depending on the layer, so only the mean of many is a prediction. A state's shares are as the DFT code divides it among the atoms, and another division would give other shares.", "zero_of_the_shifts": "The blank only adds HfO₂ to HfO₂, which should shift nothing, yet its vacuum step lies 0.26 ± 0.05 V from that of the stack with no layer, for an unknown cause. So the zero of these shifts is unsure by about that much, and those from the blank were mostly more negative than the measured ones.", "threshold_shift_of_all_cells_V": {"mean": -0.335, "standard_error": 0.097, "cells": 124, "mean_from_the_stack_with_no_layer": -0.058}, "r2SCAN": {"vacuum_step_hafnia_less_silica_eV": -1.7, "slab_gap_eV": 3.168, "highest_filled_state_shares": {"Si": 0.0, "O": 0.95, "Hf": 0.05, "W": 0.0, "P": 0.0}, "lowest_empty_state_shares": {"Si": 0.0, "O": 0.38, "Hf": 0.05, "W": 0.56, "P": 0.01}, "threshold_shift_V": -0.095, "largest_force_left_eV_per_angstrom": 0.108, "dopants": {"P": {"effective_coordination_number": 3.99, "oxygen_bond_angstrom": 1.538, "share_of_its_oxygens_on_Si": 0.0, "share_of_its_oxygens_on_Hf": 0.62}, "W": {"effective_coordination_number": 4.15, "oxygen_bond_angstrom": 1.819, "share_of_its_oxygens_on_Si": 0.11, "share_of_its_oxygens_on_Hf": 0.28}}, "Si_O_Si_bridges": 47, "oxygens_on_one_Si": 2, "O_O_bonds": 0}, "structure_from_the_learned_potentials": {"cell_angstrom": [10.5, 10.5, 31.0], "elements": "Si O O Si O O Si O O O O O O O O O O O Si Si O Si O O O O Si Si O O Si O O Si Si O Si O Si Si O O O O Si Si O O O O O O O Si Si O O O Si Si Si O O Si O O O Si O O O Si O O O O Hf O O O O Hf O O O O Hf O O O O O O Hf O Hf O O Hf O O O O Hf Hf Hf Hf Hf O Hf Hf Hf Hf O Hf Hf Hf O Hf O O O O Hf O Hf O O O O O O O O O O Hf O O Hf O Hf O O O O O W O O W O P O O O O W O O W O O O O P O P O P O O O O", "tags": "001001101000110110010000100110111011001001111000011011011100100101110101111211211112112222121222212212221121211121221122111221112212122211222112111111111111111111111111111111", "positions_angstrom": [[9.808, 4.388, 6.243], [6.827, 3.411, 8.037], [3.173, 7.334, 11.915], [0.954, 9.727, 6.69], [6.502, 7.398, 5.694], [4.918, 6.728, 10.092], [2.95, 4.478, 9.414], [2.878, 5.903, 8.599], [8.714, 7.482, 10.028], [0.759, 0.532, 5.704], [5.803, 4.938, 6.246], [9.678, 7.114, 7.698], [5.409, 5.686, 12.44], [4.642, 0.801, 11.75], [9.866, 4.404, 7.858], [3.049, 8.357, 9.454], [1.149, 1.924, 14.111], [4.779, 7.23, 7.531], [6.358, 0.833, 6.678], [8.994, 1.634, 10.916], [8.28, 4.0, 5.848], [10.03, 7.358, 6.135], [0.396, 3.266, 5.75], [7.738, 0.859, 7.577], [6.448, 4.492, 10.358], [0.888, 8.255, 6.009], [6.811, 3.658, 6.44], [10.059, 6.876, 10.767], [2.425, 9.892, 11.48], [4.859, 0.7, 7.394], [10.424, 4.07, 9.325], [10.43, 7.004, 16.473], [5.756, 3.077, 12.388], [3.263, 0.778, 7.829], [5.83, 3.45, 9.275], [3.297, 4.86, 10.978], [3.914, 7.117, 8.874], [10.159, 9.804, 7.712], [5.96, 1.736, 11.496], [6.037, 6.415, 6.889], [4.265, 3.652, 8.856], [0.188, 3.883, 12.617], [5.886, 1.975, 9.902], [1.532, 3.678, 9.294], [4.203, 6.149, 11.443], [0.844, 1.93, 6.555], [7.196, 6.24, 8.048], [6.655, 10.052, 5.697], [10.175, 5.834, 5.568], [2.19, 2.023, 11.718], [10.454, 5.502, 10.049], [2.39, 1.992, 7.118], [0.788, 7.928, 10.786], [3.122, 0.813, 11.086], [7.415, 8.677, 6.091], [9.764, 6.406, 12.282], [9.415, 3.041, 10.134], [3.182, 0.928, 9.459], [9.21, 0.554, 8.224], [8.287, 7.394, 8.466], [0.828, 2.364, 12.578], [6.299, 2.237, 5.834], [8.869, 8.301, 5.447], [2.34, 8.373, 10.936], [10.222, 1.77, 7.755], [7.972, 4.539, 12.543], [7.562, 1.41, 11.686], [6.446, 4.489, 11.99], [7.6, 8.695, 7.734], [9.07, 0.459, 9.809], [2.43, 9.941, 7.358], [9.496, 4.963, 12.963], [6.089, 5.207, 21.909], [5.598, 7.111, 17.51], [4.278, 6.61, 19.974], [6.234, 9.075, 25.542], [4.219, 5.769, 18.11], [4.465, 9.452, 20.583], [2.736, 9.077, 25.544], [10.01, 0.387, 21.92], [3.464, 1.362, 19.367], [10.474, 9.294, 20.396], [8.517, 2.318, 20.016], [4.48, 6.672, 23.539], [0.915, 3.494, 20.652], [6.317, 0.242, 21.78], [4.479, 2.674, 25.115], [9.732, 6.636, 25.5], [0.982, 9.396, 23.73], [2.732, 3.823, 25.553], [5.325, 4.474, 19.154], [6.23, 1.381, 25.486], [8.381, 9.942, 20.28], [2.733, 0.012, 24.01], [0.975, 1.426, 23.53], [6.234, 0.012, 24.013], [4.478, 1.421, 23.53], [3.205, 2.769, 21.598], [9.734, 0.016, 24.016], [9.734, 9.079, 25.548], [9.655, 5.359, 22.002], [4.483, 9.394, 23.724], [7.983, 1.425, 23.534], [4.484, 7.928, 25.12], [1.35, 1.7, 21.496], [8.163, 1.108, 21.396], [0.98, 2.674, 25.12], [4.44, 4.342, 20.998], [6.227, 3.823, 25.543], [0.793, 6.354, 21.358], [7.871, 6.321, 21.295], [7.11, 3.478, 19.191], [7.985, 7.928, 25.121], [8.039, 4.962, 19.973], [6.231, 5.263, 24.019], [2.731, 5.263, 24.026], [4.019, 7.675, 21.531], [6.744, 1.949, 17.641], [0.983, 7.93, 25.125], [9.73, 1.384, 25.491], [9.596, 7.64, 21.088], [2.658, 0.253, 21.948], [0.836, 0.65, 19.796], [9.732, 5.266, 24.027], [7.986, 6.674, 23.538], [1.948, 1.213, 18.164], [1.706, 8.154, 21.02], [6.175, 7.788, 21.662], [7.983, 4.148, 23.733], [7.986, 9.397, 23.728], [2.796, 5.66, 21.881], [2.733, 6.635, 25.496], [5.77, 2.633, 20.758], [2.728, 1.381, 25.481], [0.982, 4.15, 23.738], [6.236, 6.632, 25.491], [6.472, 9.189, 20.323], [0.1, 8.592, 18.514], [4.478, 4.145, 23.728], [7.981, 2.677, 25.12], [9.73, 3.825, 25.552], [4.383, 1.106, 21.134], [10.144, 1.426, 12.012], [0.978, 6.677, 23.542], [0.714, 5.554, 19.4], [10.301, 10.114, 14.003], [7.294, 7.433, 19.378], [8.903, 6.754, 15.545], [7.729, 0.695, 15.28], [5.061, 4.776, 16.455], [6.448, 1.581, 15.929], [2.361, 9.643, 17.859], [1.352, 4.159, 19.327], [6.821, 3.376, 15.315], [5.053, 0.182, 16.187], [6.409, 9.342, 18.244], [2.544, 6.868, 17.507], [1.035, 0.242, 14.962], [1.466, 8.856, 15.566], [2.896, 4.419, 19.282], [1.41, 8.241, 17.266], [4.827, 1.963, 14.72], [8.86, 7.928, 14.356], [0.436, 0.665, 16.579], [9.518, 5.252, 14.569], [6.821, 7.897, 17.962], [7.43, 4.562, 17.403], [3.912, 0.932, 15.413], [7.944, 7.77, 16.949], [6.564, 4.676, 16.155], [1.076, 3.176, 18.191], [7.087, 5.863, 15.339], [2.968, 1.612, 16.402], [3.044, 0.065, 14.498]]}, "structure_after_r2SCAN": {"cell_angstrom": [10.5, 10.5, 31.0], "elements": "Si O O Si O O Si O O O O O O O O O O O Si Si O Si O O O O Si Si O O Si O O Si Si O Si O Si Si O O O O Si Si O O O O O O O Si Si O O O Si Si Si O O Si O O O Si O O O Si O O O O Hf O O O O Hf O O O O Hf O O O O O O Hf O Hf O O Hf O O O O Hf Hf Hf Hf Hf O Hf Hf Hf Hf O Hf Hf Hf O Hf O O O O Hf O Hf O O O O O O O O O O Hf O O Hf O Hf O O O O O W O O W O P O O O O W O O W O O O O P O P O P O O O O", "tags": "001001101000110110010000100110111011001001111000011011011100100101110101111211211112112222121222212212221121211121221122111221112212122211222112111111111111111111111111111111", "positions_angstrom": [[9.808, 4.388, 6.243], [6.827, 3.411, 8.037], [3.175, 7.327, 11.919], [0.954, 9.727, 6.69], [6.502, 7.398, 5.694], [4.913, 6.718, 10.093], [2.948, 4.479, 9.411], [2.878, 5.903, 8.599], [8.711, 7.461, 10.036], [0.759, 0.532, 5.704], [5.803, 4.938, 6.246], [9.678, 7.114, 7.698], [5.397, 5.671, 12.448], [4.631, 0.785, 11.743], [9.866, 4.404, 7.858], [3.035, 8.344, 9.46], [1.088, 1.819, 14.183], [4.779, 7.23, 7.531], [6.358, 0.833, 6.678], [8.997, 1.612, 10.927], [8.28, 4.0, 5.848], [10.03, 7.358, 6.135], [0.396, 3.266, 5.75], [7.738, 0.859, 7.577], [6.438, 4.472, 10.374], [0.888, 8.255, 6.009], [6.811, 3.658, 6.44], [10.043, 6.846, 10.798], [2.412, 9.875, 11.48], [4.859, 0.7, 7.394], [10.424, 4.058, 9.327], [10.325, 6.803, 16.631], [5.736, 3.053, 12.404], [3.263, 0.778, 7.829], [5.828, 3.442, 9.275], [3.294, 4.857, 10.975], [3.914, 7.117, 8.874], [10.159, 9.804, 7.712], [5.952, 1.719, 11.498], [6.037, 6.415, 6.889], [4.265, 3.652, 8.856], [0.159, 3.818, 12.687], [5.878, 1.969, 9.906], [1.534, 3.676, 9.29], [4.2, 6.143, 11.446], [0.844, 1.93, 6.555], [7.196, 6.24, 8.048], [6.655, 10.052, 5.697], [10.175, 5.834, 5.568], [2.17, 1.986, 11.772], [10.443, 5.478, 10.074], [2.39, 1.992, 7.118], [0.777, 7.896, 10.822], [3.105, 0.798, 11.094], [7.415, 8.677, 6.091], [9.748, 6.362, 12.317], [9.435, 3.019, 10.15], [3.165, 0.931, 9.464], [9.21, 0.554, 8.224], [8.287, 7.394, 8.466], [0.804, 2.293, 12.647], [6.299, 2.237, 5.834], [8.869, 8.301, 5.447], [2.328, 8.355, 10.942], [10.222, 1.77, 7.755], [7.947, 4.507, 12.564], [7.555, 1.403, 11.684], [6.425, 4.467, 12.005], [7.6, 8.695, 7.734], [9.066, 0.447, 9.809], [2.43, 9.941, 7.358], [9.472, 4.916, 12.998], [5.927, 5.032, 22.131], [5.502, 6.876, 17.738], [4.136, 6.425, 20.168], [6.079, 8.911, 25.768], [4.084, 5.579, 18.296], [4.318, 9.261, 20.789], [2.581, 8.914, 25.77], [9.871, 0.212, 22.134], [3.356, 1.182, 19.535], [10.332, 9.099, 20.599], [8.334, 2.074, 20.191], [4.325, 6.509, 23.766], [0.78, 3.297, 20.86], [6.162, 0.06, 21.985], [4.324, 2.511, 25.342], [9.577, 6.472, 25.727], [0.827, 9.233, 23.957], [2.577, 3.659, 25.78], [5.177, 4.283, 19.345], [6.075, 1.218, 25.713], [8.229, 9.742, 20.522], [2.578, -0.152, 24.237], [0.82, 1.263, 23.757], [6.079, -0.151, 24.24], [4.323, 1.258, 23.756], [3.061, 2.579, 21.79], [9.579, -0.147, 24.243], [9.579, 8.916, 25.775], [9.508, 5.172, 22.223], [4.328, 9.231, 23.951], [7.828, 1.262, 23.761], [4.329, 7.765, 25.347], [1.191, 1.507, 21.721], [8.012, 0.911, 21.613], [0.825, 2.511, 25.347], [4.296, 4.153, 21.198], [6.072, 3.66, 25.77], [0.645, 6.172, 21.58], [7.724, 6.116, 21.502], [6.95, 3.268, 19.379], [7.83, 7.765, 25.347], [7.868, 4.728, 20.21], [6.076, 5.099, 24.246], [2.576, 5.1, 24.252], [3.879, 7.476, 21.735], [6.531, 1.73, 17.807], [0.828, 7.767, 25.352], [9.575, 1.22, 25.718], [9.461, 7.44, 21.29], [2.512, 0.084, 22.165], [0.723, 0.455, 20.001], [9.577, 5.102, 24.253], [7.831, 6.511, 23.765], [1.829, 1.024, 18.361], [1.548, 7.979, 21.24], [6.031, 7.61, 21.87], [7.828, 3.985, 23.96], [7.832, 9.234, 23.954], [2.65, 5.494, 22.101], [2.578, 6.472, 25.723], [5.613, 2.454, 20.957], [2.573, 1.218, 25.708], [0.827, 3.986, 23.965], [6.081, 6.469, 25.718], [6.318, 8.996, 20.525], [-0.033, 8.385, 18.719], [4.323, 3.982, 23.955], [7.826, 2.513, 25.347], [9.575, 3.662, 25.779], [4.234, 0.92, 21.326], [10.132, 1.367, 12.035], [0.823, 6.514, 23.769], [0.565, 5.361, 19.624], [10.135, 10.078, 14.171], [7.164, 7.213, 19.617], [8.795, 6.56, 15.702], [7.607, 0.496, 15.482], [4.956, 4.566, 16.638], [6.291, 1.359, 16.092], [2.195, 9.466, 18.068], [1.22, 3.975, 19.545], [6.7, 3.146, 15.488], [4.914, -0.07, 16.259], [6.329, 9.111, 18.433], [2.432, 6.711, 17.654], [0.9, 0.165, 15.111], [1.274, 8.774, 15.772], [2.756, 4.252, 19.503], [1.255, 8.063, 17.438], [4.674, 1.772, 14.858], [8.698, 7.81, 14.595], [0.281, 0.612, 16.715], [9.452, 5.171, 14.614], [6.728, 7.658, 18.185], [7.314, 4.315, 17.588], [3.772, 0.716, 15.526], [7.855, 7.482, 17.19], [6.453, 4.444, 16.335], [0.963, 2.997, 18.401], [7.006, 5.621, 15.516], [2.841, 1.356, 16.556], [2.892, -0.114, 14.594]]}, "run_times": ["melt and quench of 2 cells with the learned potential PET-MAD, 64 runs (174 atoms): 2,220 to 6,675 s each on 4 vCPUs (AMD EPYC, Intel Xeon).", "r²SCAN relaxation, 128 runs (174 atoms): 137 to 687 s each on 16 vCPUs (AMD EPYC, Intel Xeon).", "HSE06 single point, 4 runs (174 atoms): 412 to 804 s each on 16 vCPUs (AMD EPYC, Intel Xeon)."]}